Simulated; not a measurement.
{"formula": "Ba2HfZrS6", "space_group": "Fm-3m", "property": "phonon spectrum", "method": {"name": "harmonic phonons by finite displacements in r²SCAN+rVV10", "program": "Our DFT code for the forces and phonopy 4.13 for the interpolation, with our own scripts for the force constants and sums", "known_error": "In our tests of r²SCAN, 11 of 136 crystals with a measured structure had an imaginary mode, and in 7 crystals whose lowest mode was at 20i to 73i cm⁻¹, VASP's lay within 9 cm⁻¹ of it."}, "notes": ["The force constants are from frozen waves at 3 distinct wavevectors, on a superlattice that is at least 14 Å across.", "The LO–TO splitting is from Born charges and ε∞ found by perturbation theory in our DFT code with r²SCAN.", "The zone's boundary is listed only where a wave doubles the cell.", "The dispersion's lines are in the reciprocal axes of the conventional cell, and run from Γ up to the wave that doubles the primitive cell. A point with * is interpolated, which is least sure for the lowest branches, and can make a real mode imaginary. At ζ = 0 the longitudinal modes have their shift for that direction.", "A negative frequency is an imaginary one.", "The values leave out spin–orbit coupling."], "caution": "Some of these results are doubtful; see the notes after them.", "values": {"has_imaginary_modes": true, "most_imaginary_frequency_cm-1": -97, "most_imaginary_at": "Γ", "highest_frequency_cm-1": 471, "optical_frequencies_at_gamma_cm-1": [-97, -97, -97, 51, 51, 51, 51, 51, 51, 63, 63, 63, 83, 83, 83, 196, 196, 196, 202, 202, 202, 306, 306, 341, 341, 341, 471], "frequencies_at_zone_boundary_cm-1": {"X": [-86, 43, 43, 46, 48, 48, 49, 49, 55, 80, 80, 81, 120, 125, 125, 138, 138, 143, 143, 144, 209, 209, 209, 221, 328, 336, 339, 339, 432, 453], "L": [25, 31, 42, 42, 43, 43, 46, 46, 46, 46, 51, 52, 118, 118, 126, 154, 154, 159, 165, 165, 172, 172, 199, 214, 339, 339, 339, 339, 449, 460]}, "dispersion_cm-1": {"(ζ, 0, 0)": {"ζ = 0": [-97, -97, -97, 0, 0, 0, 51, 51, 51, 51, 51, 54, 63, 63, 83, 83, 83, 184, 196, 196, 196, 202, 202, 209, 306, 306, 341, 341, 429, 471], "ζ = 1/2*": [-92, -30, -30, 36, 36, 49, 52, 52, 52, 52, 63, 75, 75, 103, 104, 111, 111, 146, 178, 178, 203, 205, 210, 210, 319, 324, 342, 342, 433, 465], "ζ = 1": [-86, 43, 43, 46, 48, 48, 49, 49, 55, 80, 80, 81, 120, 125, 125, 138, 138, 143, 143, 144, 209, 209, 209, 221, 328, 336, 339, 339, 432, 453]}, "(ζ, ζ, 0)": {"ζ = 0": [-97, -97, -97, 0, 0, 0, 51, 51, 51, 51, 51, 54, 63, 63, 83, 83, 83, 184, 196, 196, 196, 202, 202, 209, 306, 306, 341, 341, 429, 471], "ζ = 1/2*": [-41, 32, 34, 40, 42, 44, 47, 51, 54, 55, 57, 100, 107, 108, 117, 123, 135, 158, 159, 176, 179, 184, 209, 219, 330, 333, 340, 343, 442, 460], "ζ = 1": [-86, 43, 43, 46, 48, 48, 49, 49, 55, 80, 80, 81, 120, 125, 125, 138, 138, 143, 143, 144, 209, 209, 209, 221, 328, 336, 339, 339, 432, 453]}, "(ζ, ζ, ζ)": {"ζ = 0": [-97, -97, -97, 0, 0, 0, 51, 51, 51, 51, 51, 54, 63, 63, 83, 83, 83, 184, 196, 196, 196, 202, 202, 209, 306, 306, 341, 341, 429, 471], "ζ = 1/4*": [-77, -70, -70, 35, 35, 50, 50, 50, 51, 59, 59, 74, 82, 84, 84, 116, 116, 177, 182, 182, 195, 195, 196, 213, 320, 320, 343, 343, 436, 468], "ζ = 1/2": [25, 31, 42, 42, 43, 43, 46, 46, 46, 46, 51, 52, 118, 118, 126, 154, 154, 159, 165, 165, 172, 172, 199, 214, 339, 339, 339, 339, 449, 460]}}, "density_of_states": {"bin_width_cm-1": 25, "percent_of_modes": [1, 15, 15, 9, 8, 6, 8, 7, 7, 0, 0, 0, 1, 12, 0, 0, 0, 3, 3], "percent_imaginary": 4.8}, "mean_frequency_cm-1": null, "zero_point_energy_meV_per_atom": null, "vibrational_entropy_J_per_K_mol_atoms": null, "isochoric_heat_capacity_J_per_K_mol_atoms": null}, "structure": {"cell": {"a": 9.99}, "sites": [["Ba", "8c", 0.25, 0.25, 0.25], ["Hf", "4a", 0, 0, 0], ["Zr", "4b", 0.5, 0.5, 0.5], ["S", "24e", 0.249, 0, 0]], "relaxed_in": "r²SCAN+rVV10", "starting_structure": "a calculated one from the Alexandria database"}, "ground_state": {"method": "r²SCAN+rVV10", "program": "our DFT code", "energy_above_hull_meV_per_atom": 32, "magnetic_order": "none"}, "notes_on_the_results": {"notes": ["There are imaginary modes at 2 of the 3 wavevectors that were calculated. The lowest calculated mode is 97i cm⁻¹ at Γ. It has 100% of its kinetic energy on S. S moves furthest. So the crystal would distort at 0 K, unless zero-point motion prevents it. Heat can make such a structure stable, which harmonic phonons can't show.", "The optical frequencies at Γ are without the shift of the longitudinal modes, which takes none above the highest.", "The sums over the modes don't count as values, since they need every mode to be real. With every imaginary mode, which is 4.8% of all, taken as a real one of the same size, the sums over the zone give a mean frequency of 159 cm⁻¹, a zero-point energy of 29.6 meV per atom, and at 298 K an entropy of 39.8 and a heat capacity of 23.2 J/(K·mol of atoms). The lowest gap in the spectrum runs from 222 to 306 cm⁻¹.", "The remaining notes are on the crystal's structure and ground state.", "At its size, the gap in r²SCAN+rVV10 is typically 20 to 40% too narrow, by our tests, and can be under half the real one."]}, "run_times": {"this_property": ["Our DFT code, r²SCAN+rVV10 single point (10 atoms, 6×6×6 k-mesh): 17 s on 4 vCPUs (Intel Xeon).", "Our DFT code, r²SCAN+rVV10 single point, 12 runs: from 12 s (10 atoms, 6×6×6 k-mesh) to 29 s (20 atoms, 108 k-points) on 16 vCPUs (AMD EPYC), summing to 4.4 min.", "Our DFT code, r²SCAN DFPT permittivity and Born charges with their ground state (10 atoms, 5×5×5 k-mesh, further k-points of its own for the field's response): 19 s on 16 vCPUs (AMD EPYC).", "phonopy, phonon spectrum and thermal properties from given force constants (10 atoms): 2 s on 4 vCPUs (Intel Xeon).", "phonopy, phonon density of states from given force constants (10 atoms): 2 s on 4 vCPUs (Intel Xeon).", "phonopy, phonon dispersion from given force constants (10 atoms): 2 s on 4 vCPUs (Intel Xeon).", "Together these used 78 vCPU-minutes."]}}